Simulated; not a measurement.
{"formula": "MgAl2Se4", "space_group": "R-3m", "property": "thermal expansion", "method": {"name": "the quasi-harmonic approximation to first order (Grüneisen's relation), by finite displacements in r²SCAN+rVV10", "program": "The DFT code for the forces and stresses, with our own scripts for the phonons and their sums", "known_error": "In our test of r²SCAN+rVV10 on four simple layered crystals, none of them a halide, a metal or a magnet, the mean coefficient was up to 15% from the measured one, and an axis's up to a third."}, "notes": ["The phonons are frozen waves at the 10 distinct wavevectors of a superlattice 19.4 Å across, in supercells of up to 70 atoms, with the crystal pulled and pushed by up to 0.8%. The modes that bend and part the layers lie in a small part of the zone, so our own scripts interpolate the force constants to a dense mesh, leaving out the long-range field of any polar mode.", "The modes and the stiffness are kept as at 0 K, so above 300 K a real crystal's coefficient usually rises further than these do.", "The full quasi-harmonic approximation, which lets the crystal soften as it swells, tends to overshoot in insulators. Here the full approximation takes each frequency as a straight line in the strain. In our test on seven cubic crystals, a fifth to a third of its rise over the first-order value came from that simplification.", "The listed modes are at the volume of 0 K, and their Grüneisen parameters are for pressure from all sides. A single mode's is less sure than a group's, above all at a low frequency.", "Left out are defects, melting and other changes of phase, and any anharmonicity beyond the modes' shift with strain.", "A mean coefficient is over the directions, and at one temperature unless a range is named. The bulk moduli are Reuss's bound. Those at 0 and 300 K are the static lattice's at those temperatures' volumes, so they have only the softening that comes from swelling. The modes are grouped by frequency, and their Grüneisen parameters are weighted by heat capacity. Those, the thermal pressures and any compliances are at the volume of 0 K with zero-point motion, and the mean coefficient is the thermal pressure over three times the modulus there.", "Wavevectors q are in the reciprocal axes of the conventional cell.", "The remaining notes are on the crystal's structure and ground state.", "The gap in r²SCAN+rVV10 is typically 20 to 30% too narrow, by our tests."], "caution": "The crystal's structure or ground state is in some doubt; see the notes after the results.", "values": {"mean_linear_expansion_at_300_K_1e-6_per_K": 8.7, "expansion_by_axis_at_300_K_1e-6_per_K": {"a": 8.6, "b": 8.6, "c": 8.9}, "thermal_pressure_by_axis_at_300_K_MPa_per_K": {"a": 1.2, "b": 1.2, "c": 0.61}, "compliances_at_0_K_per_TPa": {"S11 + S12": 8.09, "S13": -2.21, "S33": 23.7}, "mean_linear_expansion_by_temperature_1e-6_per_K": {"100 K": 4.9, "200 K": 7.8, "300 K": 8.7, "400 K": 9.1, "500 K": 9.3, "700 K": 9.5, "1000 K": 9.6, "1300 K": 9.7}, "mean_linear_expansion_from_300_to_1000_K_1e-6_per_K": 9.4, "fully_quasi_harmonic_expansion_at_300_K_1e-6_per_K": 9.3, "mean_gruneisen_parameter_at_300_K": 0.54, "mean_frequency_by_third_of_the_modes_cm-1": {"lowest": 89, "middle": 183, "highest": 336}, "gruneisen_parameter_by_third_of_the_modes": {"lowest": 0.4, "middle": 0.6, "highest": 0.7}, "part_of_mean_expansion_by_third_of_the_modes_1e-6_per_K": {"lowest": 2.4, "middle": 3.3, "highest": 3.1}, "thermal_pressure_at_300_K_MPa_per_K": 0.84, "zero_point_swelling_percent_of_volume": 0.45, "volume_at_300_K_Å3_per_atom": 24.19, "density_at_300_K_g_per_cm3": 3.87, "static_bulk_modulus_GPa": 34, "bulk_modulus_at_0_K_GPa": 32, "bulk_modulus_at_300_K_GPa": 30, "heat_capacity_at_constant_pressure_at_300_K_J_per_K_mol_atoms": 22.8, "specific_heat_at_300_K_J_per_g_K": 0.404, "calculated_wavevectors": [{"at": "Γ", "modes_as_cm-1_and_gruneisen_parameter": [[41, 2.2], [41, 2.2], [50, -1.0], [50, -1.0], [94, 2.4], [106, 0.5], [106, 0.5], [171, 0.39], [206, 0.52], [252, 0.89], [252, 0.89], [283, 0.74], [283, 0.74], [283, 0.73], [283, 0.73], [307, 0.45], [452, 0.3], [479, 0.41]]}, {"at": "q = (0, 0, 3/2)", "modes_as_cm-1_and_gruneisen_parameter": [[16, 8.0], [16, 8.0], [30, 12.0], [35, -0.5], [35, -0.5], [52, 0.0], [52, 0.0], [86, 0.5], [106, 0.5], [106, 0.5], [175, 0.71], [206, 0.45], [252, 0.89], [252, 0.89], [283, 0.74], [283, 0.74], [283, 0.73], [283, 0.73], [323, 0.53], [479, 0.42], [479, 0.43]]}, {"at": "q = (0, 1/5, 1)", "modes_as_cm-1_and_gruneisen_parameter": [[45, 1.8], [45, 0.0], [69, 0.1], [71, 0.6], [76, 0.3], [102, 0.7], [103, 0.9], [109, 0.3], [112, 0.4], [130, 0.4], [170, 0.72], [190, 0.52], [254, 0.91], [256, 0.8], [274, 0.8], [275, 0.81], [279, 0.81], [326, 0.44], [350, 0.45], [431, 0.44], [447, 0.43]]}, {"at": "q = (1/5, 0, 1/2)", "modes_as_cm-1_and_gruneisen_parameter": [[44, 1.3], [45, -0.1], [71, 0.3], [74, 1.1], [75, 0.1], [98, 0.3], [104, 0.8], [111, 0.6], [112, 0.4], [130, 0.4], [170, 0.66], [191, 0.55], [253, 0.91], [256, 0.8], [274, 0.82], [275, 0.79], [279, 0.8], [328, 0.43], [348, 0.46], [429, 0.42], [447, 0.42]]}, {"at": "q = (0, 2/5, 1/2)", "modes_as_cm-1_and_gruneisen_parameter": [[61, -0.3], [85, 0.4], [91, 0.2], [93, 0.0], [101, 0.0], [101, 0.4], [121, 0.3], [133, 0.5], [138, 0.2], [153, 0.4], [190, 0.63], [198, 0.68], [229, 1.06], [256, 0.96], [265, 0.92], [268, 0.92], [296, 0.78], [338, 0.46], [354, 0.52], [414, 0.45], [425, 0.46]]}, {"at": "q = (2/5, 0, 1)", "modes_as_cm-1_and_gruneisen_parameter": [[61, -0.3], [83, 0.1], [92, 0.5], [94, 0.2], [100, -0.2], [102, 0.6], [122, 0.3], [131, 0.0], [139, 0.4], [154, 0.5], [191, 0.68], [197, 0.63], [229, 1.06], [256, 0.95], [265, 0.95], [267, 0.89], [296, 0.77], [342, 0.54], [349, 0.43], [417, 0.49], [423, 0.44]]}, {"at": "q = (1/5, 1/5, 0)", "modes_as_cm-1_and_gruneisen_parameter": [[74, 0.4], [82, 0.2], [83, 0.7], [98, 0.2], [112, 0.6], [117, 0.0], [119, 0.3], [128, 0.4], [138, 0.1], [146, 0.5], [181, 0.77], [186, 0.56], [229, 1.03], [263, 0.92], [271, 0.94], [273, 0.83], [286, 0.8], [334, 0.44], [344, 0.52], [409, 0.48], [423, 0.46]]}, {"at": "q = (1/5, 1/5, 3/2)", "modes_as_cm-1_and_gruneisen_parameter": [[72, 0.0], [82, 0.4], [83, 0.2], [100, 0.7], [111, 0.2], [119, 0.3], [119, 0.3], [126, 0.1], [139, 0.3], [146, 0.5], [180, 0.65], [187, 0.66], [228, 1.03], [263, 0.93], [270, 0.89], [274, 0.88], [286, 0.8], [336, 0.42], [342, 0.54], [411, 0.5], [422, 0.45]]}, {"at": "q = (2/5, 1/5, 1/2)", "modes_as_cm-1_and_gruneisen_parameter": [[85, -0.1], [90, -0.1], [101, 0.1], [105, 0.3], [118, 0.6], [119, 0.3], [130, 0.4], [141, 0.2], [142, 0.0], [155, 0.5], [192, 0.65], [193, 0.61], [222, 1.12], [266, 0.96], [271, 1.01], [275, 0.84], [289, 0.8], [331, 0.46], [334, 0.55], [407, 0.51], [410, 0.48]]}, {"at": "q = (1/5, 2/5, 1)", "modes_as_cm-1_and_gruneisen_parameter": [[86, 0.1], [91, 0.2], [99, -0.2], [106, 0.6], [116, 0.1], [120, 0.4], [131, 0.5], [140, 0.0], [143, 0.2], [155, 0.5], [191, 0.59], [193, 0.68], [222, 1.12], [266, 0.98], [270, 0.93], [276, 0.89], [289, 0.8], [330, 0.47], [335, 0.54], [406, 0.5], [411, 0.49]]}]}, "structure": {"cell": {"a": 3.875, "c": 38.693}, "sites": [["Mg", "3a", 0, 0, 0], ["Al", "6c", 0, 0, 0.2372], ["Se", "6c", 0, 0, 0.1234], ["Se", "6c", 0, 0, 0.2962]], "relaxed_in": "r²SCAN+rVV10", "starting_structure": "a calculated one from the Materials Project"}, "ground_state": {"method": "r²SCAN+rVV10", "program": "dft", "energy_above_hull_meV_per_atom": 23, "magnetic_order": "none"}, "notes_on_the_results": {"notes": ["As a check, a set that samples the zone more coarsely (the 8 distinct wavevectors of a superlattice 15.5 Å across, in supercells of up to 28 atoms) gives a mean coefficient of 8.7 × 10⁻⁶/K and a mean Grüneisen parameter of 0.54, both at 300 K. Along an axis the two sets' coefficients differ by up to 0.1 × 10⁻⁶/K.", "In the coarser set of wavevectors, the Grüneisen parameters of the groups of modes differ by up to 0.01, and their mean frequencies by up to 1%.", "Modes with a negative Grüneisen parameter cancel 2% of what the rest adds to the mean coefficient. In the coarser set that share is 2%.", "In DFT the crystal has no imaginary mode at the wavevectors that were calculated for these numbers, at the volume that it has at rest. It is stable throughout the zone in the learned potentials PET-MAD and PET-OMat, on structures that the potentials relaxed and DFT didn't. But in the learned potential PET-OMAD, which relaxes the structure in place of DFT, the crystal has an imaginary mode of 64i cm⁻¹ at rest or under a slight strain. None of the distortions that DFT tried, which a separate search in learned potentials chose and which were frozen in with nothing relaxed, lowers its energy by as much as 0.3 meV per atom. If it has a very soft mode after all, so few wavevectors miss what that adds.", "A separate calculation of its harmonic spectrum, by frozen waves, found no imaginary mode at its own wavevectors.", "The remaining notes are on the crystal's structure and ground state.", "The crystal lies 23 meV per atom above another structure of this formula, one built by analogy with a form of ZnAl₂Se₄, in space group I-4."]}, "run_times": {"this_property": ["The learned potential PET-OMAD, relaxation, and quasi-harmonic phonons in supercells (7-atom unit cell): 75 s on 4 vCPUs (Intel Xeon).", "The learned potential PET-MAD, relaxation, and quasi-harmonic phonons in supercells (7-atom unit cell): 90 s on 4 vCPUs (Intel Xeon).", "The learned potential PET-OMat, relaxation, and quasi-harmonic phonons in supercells (7-atom unit cell): 68 s on 4 vCPUs (Intel Xeon).", "The learned potential PET-MAD, search for soft phonons and shears in small supercells, with nothing relaxed (7-atom unit cell, 9 irreducible q-points): 28 s on 4 vCPUs (Intel Xeon).", "The learned potential PET-OMat, search for soft phonons and shears in small supercells, with nothing relaxed (7-atom unit cell, 9 irreducible q-points): 23 s on 4 vCPUs (Intel Xeon).", "r²SCAN+rVV10 single point, 396 runs: from 5 s (21 atoms, 100 k-points) to 3.2 min (70 atoms, 18 k-points, 532 eV cutoff) on 16 vCPUs, summing to 4.5 h.", "r²SCAN+rVV10 single point, 50 runs: from 6 s to 64 s (both of those: 7 atoms, 128 k-points) on 4 vCPUs, summing to 24 min.", "r²SCAN+rVV10 single point (7 atoms, 128 k-points): 9 s on 4 vCPUs (AMD EPYC).", "Together these used 74 vCPU-hours."]}}